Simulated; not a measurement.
{"formula": "K5Na3Br8", "space_group": "R-3m", "property": "spin–orbit splittings at the band edges", "method": {"name": "r²SCAN with spin–orbit coupling", "program": "dft", "known_error": "In our tests on 11 semiconductors with no atom heavier than tellurium, r²SCAN's split-off energies were typically 5% under the measured ones (in Carrier and Wei, arXiv:cond-mat/0403409), while its gaps are usually too narrow, and its spin splittings have had only one test against measurement (Sakano et al., arXiv:1205.3005)."}, "notes": ["The bands, and so the gap, were made self-consistent with spin–orbit coupling, with no atom moved.", "The crystal has an inversion, which with time reversal keeps every level twofold, so no band's spins are split.", "The remaining notes are on the crystal's structure and ground state.", "The gap of a halide in r²SCAN+rVV10 is typically 25 to 35% too narrow, by our tests."], "structure": {"cell": {"a": 8.903, "c": 21.964}, "sites": [["K", "3a", 0, 0, 0], ["K", "3b", 0, 0, 0.5], ["K", "9d", 0.5, 0, 0.5], ["Na", "9e", 0.5, 0, 0], ["Br", "6c", 0, 0, 0.2583], ["Br", "18h", 0.1605, 0.8395, 0.5895]], "relaxed_in": "r²SCAN+rVV10", "starting_structure": "a calculated one from the Alexandria database"}, "values": {"r²SCAN_gap_without_the_coupling_eV": 5.01, "r²SCAN_gap_with_the_coupling_eV": 4.85, "valence_top_at": "Γ", "conduction_bottom_at": "Γ", "valence_spin_splitting_meV": 0, "valence_spin_splitting_coefficient_α_eV_Å": 0, "conduction_spin_splitting_meV": 0, "conduction_spin_splitting_coefficient_α_eV_Å": 0}, "ground_state": {"method": "r²SCAN+rVV10", "program": "dft", "energy_above_hull_meV_per_atom": 18, "magnetic_order": "none"}, "notes_on_the_results": {"notes": ["Without the coupling, the valence edge at Γ has three levels within 3.3 meV. With it, the second pair of levels there lies under 1 meV lower than the first, and the third 336 meV lower. The closest fit to one threefold level has a split-off energy of 336 meV. That doesn't count as a value, since without the coupling another level lies 321 meV lower, and the coupling here may be strong enough to mingle the two.", "Without the coupling, the conduction edge isn't a threefold level that lies clear of the other bands, so it gets no split-off energy."]}, "run_times": {"this_property": ["r²SCAN single point, 2 runs (16 atoms): 9 s (3×3×3 k-mesh) and 30 s (108 k-points) on 4 vCPUs (Intel Xeon).", "r²SCAN single point with band energies (16 atoms, 3×3×3 k-mesh, bands at 35 k-points): 7 s on 16 vCPUs (Intel Xeon).", "r²SCAN single point with band energies (16 atoms, 3×3×3 k-mesh, bands at 3 k-points): 19 s on 4 vCPUs (Intel Xeon).", "r²SCAN+SOC single point with band energies (16 atoms, 3×3×3 k-mesh, with a search for the band edges over many further k-points): 17 s on 16 vCPUs (Intel Xeon).", "Together these used 10 vCPU-minutes."]}}